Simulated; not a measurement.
{"formula": "K4Mg2PbSn", "space_group": "Amm2", "property": "effective masses", "method": {"name": "r²SCAN without spin–orbit coupling or phonons, as the bare bands' conductivity masses, averaged over each edge's carriers at 300 K", "program": "The DFT code and BoltzTraP2 26.3.1", "known_error": "In our tests against HSE06 with spin–orbit coupling, r²SCAN's mean masses were 8% off for the electrons of 12 semiconductors and 13% off for the holes of nine, which were mostly too light."}, "notes": ["A carrier's mass is the harmonic mean over directions.", "The distance to the next band is the least at one k-point, among the states within 0.1 eV of the edge.", "Coordinates of k are in the reciprocal axes of the conventional cell.", "The remaining notes are on the crystal's structure and ground state.", "Without spin–orbit coupling, the gap in r²SCAN of a compound of Pb, Bi or Po can be far wider than the real one, as it is in PbTe and Bi₂Te₃."], "values": {"electron_mass_mₑ": 0.22, "electron_masses_by_direction_mₑ": {"along a": 0.13, "along b": 0.24, "along c": 0.7}, "electron_density_of_states_mass_mₑ": 0.21, "effective_density_of_conduction_states_at_300_K_per_cm3": 2.4e+18, "conduction_bottom_at": "Γ", "distance_to_the_next_conduction_band_eV": 0.07, "hole_mass_mₑ": 0.94, "hole_masses_by_direction_mₑ": {"along b": 0.55, "along a": 0.94, "along c": 3.5}, "hole_density_of_states_mass_mₑ": 1.2, "effective_density_of_valence_states_at_300_K_per_cm3": 3.1e+19, "valence_top_at": "zone-boundary point k = (0, 1, 0)", "distance_to_the_next_valence_band_eV": 0.21}, "structure": {"cell": {"a": 6.512, "b": 11.063, "c": 8.783}, "sites": [["K", "4d", 0, 0.1703, 0], ["K", "4e", 0.5, 0.172, 0.2743], ["Mg", "4c", 0.2509, 0, 0.6403], ["Pb", "2a", 0, 0, 0.3776], ["Sn", "2b", 0.5, 0, 0.8985]], "relaxed_in": "r²SCAN", "starting_structure": "a calculated one from the Open Quantum Materials Database"}, "ground_state": {"method": "r²SCAN", "program": "dft", "energy_above_hull_meV_per_atom": 0, "magnetic_order": "none"}, "run_times": {"this_property": ["r²SCAN single point with band energies (8 atoms, 105 k-points, bands at 39 k-points): 27 s on 4 vCPUs (Intel Xeon).", "r²SCAN single point with band energies, 5 runs (8 atoms, 105 k-points): from 10 s (bands at 258 k-points) to 12 s (bands at 133 k-points) on 16 vCPUs, summing to 54 s.", "BoltzTraP2, band interpolation and Boltzmann transport (8 atoms, 5 bands, 625 irreducible k-points): 14 s on 4 vCPUs (Intel Xeon).", "Together these used 17 vCPU-minutes."]}}